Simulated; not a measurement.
{"formula": "ZnO", "crystal": "ZnO", "space_group": "P6_3mc", "property": "how much a point defect lowers the lattice thermal conductivity", "of": {"defect": "Al between the atoms", "charge": 3, "unpaired_electrons": 0, "masses_amu": {"Al": 27.0}, "1e20_per_cm3_as_percent_of_the_atoms": 0.12}, "series": ["Defects between the atoms in ZnO, at a charge of +3, as scatterers of heat", "Al between the atoms in ZnO, at each charge, as a scatterer of heat", "Al between the atoms in different crystals, at a charge of +3, as a scatterer of heat"], "method": {"programs": "VASP 6.6.1 for the forces, phono3py 4.13 for three-phonon scattering and the Boltzmann equation, FourPhonon 1.3 for four-phonon scattering, and our own scripts for the sum over the three lowest branches, isotope scattering (by Tamura's formula), relaxations, force constants and T-matrix", "steps": ["The defect's spin and starting structure were taken from a separate search of ours in VASP, among several structures. ", "It was relaxed in r²SCAN in supercells of 72 and 192 sites, and from r²SCAN's structure in HSE06 and in PBEsol in 72, each at that method's own lattice constants, in a uniform background charge. Since one k-point can distort a defect in the small supercell, r²SCAN relaxed it there with 3 symmetric ones, and the force that one alone then leaves was taken out of the other two methods' relaxations. Its distances and stretching constants are given for the large supercell in r²SCAN, and for the small one in the other two.", "In each of those, force constants were calculated for the guest and its first neighbours, and for any far-moved or spin-bearing atoms and their neighbours, by moves of ±0.02 Å, with symmetry used for equivalent atoms. HSE06 and PBEsol take the change from the small supercell to the large one from r²SCAN. Further out, to about 9 Å, the change in the force constants comes from the defect's strain and the pure crystal's third-order constants.", "Each phonon's rate of scattering is the T-matrix's, which holds to all orders for one defect in an endless crystal (after Mingo and others, 2010). It's averaged over the defect's orientations, multiplied by the concentration, and added to the phonon's other rates. A rate that is given for a frequency is a weighted mean over the phonons within about 12% of it, each scaled to it as the fourth power (or within about 20% and as the square, for the pure crystal's). So near a sharp resonance it can be far from the rate at that very frequency. Mass and bonds interfere, so their separate parts don't add up to the whole. A resonance here is a frequency at which one scattering channel's phase shift rises through an odd multiple of π/2, where that channel scatters as strongly as it can. It may be sharp or very broad, and is counted only if the shift goes on by at least 0.1π before it falls back. The shifts are found with the crystal's spectrum smoothed over about 0.2% of its highest frequency, so a resonance that needs a sharper feature of that spectrum, such as a flat band's edge, isn't counted. In 200 tests on coarser grids of frequencies and wavevectors, 96% gave the same result within 3%. In the others the lowest resonance moved by up to 60%, or was found on only one grid.", "The pure crystal was relaxed in each method, at 0 K and with no thermal expansion. HSE06's was relaxed in r²SCAN with the hybrid's change in the forces and stress added, as found in a supercell of 72 atoms.", "Its harmonic force constants come from moving each atom by ±0.02 Å, in r²SCAN in a supercell of 192 atoms. HSE06's and PBEsol's are those, plus the method's own difference from r²SCAN in 72 atoms. Each supercell has one k-point, away from Γ, and a cutoff of 420 eV. The dipoles' long-range part has VASP's Born charges in PBEsol, and the electronic permittivity in r²SCAN from our DFT code. It's multiplied by 1.09 in HSE06 and 0.88 in PBEsol, as fitted to their distant force constants.", "Its third- and fourth-order constants were fitted to the forces in small, randomly shaken supercells, in r²SCAN and in PBEsol. HSE06 has no fit of its own. It takes r²SCAN's, with the third order multiplied by 0.94, the ratio of the two methods' cubic forces in one shaken supercell.", "The conductivity is the lattice's alone, with three-phonon, four-phonon and natural isotope scattering, and is a mean over directions unless one is named. Relaxation times were summed over a mesh of 10,625 wavevectors, except in the three lowest branches, which our own script summed over 6,000 distinct ones that crowd towards Γ. There the three- and four-phonon rates are interpolated, with the three-phonon ones near Γ calculated on meshes two and four times as fine. For longer waves than were calculated, both are taken to fall as the square of the frequency. What the full solution of the Boltzmann equation adds to the relaxation times' result was taken from a mesh of 2,025 wavevectors, and the tunnelling between branches was added."], "known_error": "This method missed our pass mark against measurements at 300 K. For 11 impurities that give few free carriers, r²SCAN's added thermal resistivity is typically off by a factor of 1.6, either way, where the mark was 1.5. The worst three are off by 2.5 to 3, and the conductivity itself typically by 22%. Of 21 pairs of their samples that differ clearly, 15 are in the right order. A twelfth impurity gave no result. No oxide or interstitial is in that check. It's much worse for dopants that give free carriers. For five in Si, 3C-SiC and GaN, the measured added resistivity is typically four times r²SCAN's, and can be far more, probably because the carriers' own scattering is left out. So these values aren't those of a crystal with that many free carriers. The change in the force constants is cut off beyond the nearest atoms, in every method alike. Against r²SCAN's own forces for a frozen sound wave, on ten dopants, that put the bonds' part of the scattering off by about 10% in the middle of the acoustic band, and by a typical factor of 1.5 (2.7 at worst) at the lowest frequencies tested, either way. Against published calculations of 12 defects, r²SCAN's added resistivity is within 40% for nine. For three shallow dopants it's about two to four times smaller than theirs, which we haven't explained."}, "structure": {"host": {"sites_in_r²SCAN": [["Zn", "2b", 0.3333, 0.6667, -0.0003], ["O", "2b", 0.3333, 0.6667, 0.3793]], "starting_structure": "a measured one from the Crystallography Open Database"}, "the_guest's_place_in_r²SCAN_as_fractions_of_the_cell": [0.652, 0.348, 0.31], "nearby_atoms_in_r²SCAN_in_Å_from_the_guest_with_x_along_a_and_y_in_the_plane_of_a_and_b": [["Al", 0.0, 0.0, 0.0], ["O", -1.49, 0.86, 0.3], ["O", 0.14, -1.72, 0.45], ["O", 1.56, 0.74, 0.46], ["O", 0.07, -0.04, -1.81], ["Zn", 1.4, -0.81, 2.05], ["Zn", -1.73, 1.0, -1.8], ["Zn", 0.09, -2.05, -1.82], ["Zn", 1.83, 0.95, -1.82], ["O", 0.12, -0.07, 3.25], ["Zn", -1.54, 2.76, 1.02], ["Zn", -3.15, -0.05, 1.02], ["Zn", 1.68, 2.74, 1.03], ["Zn", -1.54, -2.83, 1.03]]}, "notes": {"on all the methods": ["These values are for this defect alone, spread at random, with no clusters or precipitates. The higher concentrations may be far more than the crystal can dissolve.", "A charged defect comes with free carriers or with other defects that balance its charge, and their own scattering is left out, as is any heat that carriers conduct. For a shallow dopant, the free carriers can scatter more than the dopant does.", "The charge's pull on the ions is included only within the supercell. In 16 tests in r²SCAN, carrying it on to 11 Å by Coulomb's law typically raised the added resistivity by about 10% (from −4 to +21%), so it's probably a little low here, unless other charges screen that pull. The rates at the lowest frequencies typically rose by half, and at most nearly threefold, while some others fell. In 56 more tests it moved the lowest resonance by over 10% in about a tenth, and at most by a factor of two.", "In r²SCAN the defect has less symmetry in the small supercell than in the large one. So where HSE06 and PBEsol split neighbours or stiffnesses that are alike in r²SCAN, that's probably their small supercell's doing.", "Spin–orbit coupling is left out.", "In r²SCAN, the added resistivity at 1e20 per cm³ changes by 4.2% without the finest mesh of wavevectors, by relaxation times.", "The pure crystal's own force constants and scattering rates were calculated once beforehand, in 715 core-hours, which the runs below leave out.", "VASP prints its BRMIX warning once in a charged cell's first, rough run, since that starts from neutral atoms' density. That one is harmless."], "on r²SCAN": ["An atom beside the defect is held so loosely that it would move by 0.19 Å (root mean square) along its softest direction at 300 K, against 0.09 Å in the pure crystal. Harmonic force constants describe that poorly, so these values are rough.", "So only the large supercell's force constants are used."]}, "run_times": ["r²SCAN relaxation in VASP, 12 runs (73 to 193 atoms): 332 to 3,787 s each on 32 vCPUs (AMD EPYC, Intel Xeon).", "r²SCAN relaxation in VASP (73 atoms): 225 s on 16 vCPUs (Intel Xeon).", "r²SCAN force constants in VASP, 8 runs (73 atoms): 2,368 to 3,571 s each on 16 vCPUs (AMD EPYC, Intel Xeon).", "the change in the force constants, and the supercell's stability, 8 runs: 1 to 2 s each on 4 vCPUs (AMD EPYC, Intel Xeon).", "r²SCAN force constants in VASP, 10 runs (193 atoms): 2,649 to 6,787 s each on 32 vCPUs (AMD EPYC, Intel Xeon).", "the T-matrix, and the Boltzmann equation in phono3py: 204 s on 16 vCPUs (Intel Xeon).", "the scattering's phase shifts, for any resonances: 61 s on 16 vCPUs (AMD EPYC).", "HSE06 relaxation in VASP, 2 runs (73 atoms): 309 to 1,559 s each on 32 vCPUs (Intel Xeon).", "HSE06 force constants in VASP, 29 runs (73 atoms): 1,168 to 2,113 s each on 32 vCPUs (AMD EPYC, Intel Xeon).", "PBEsol relaxation in VASP (73 atoms): 927 s on 16 vCPUs (Intel Xeon).", "PBEsol force constants in VASP, 3 runs (73 atoms): 1,644 to 3,172 s each on 16 vCPUs (AMD EPYC, Intel Xeon)."]}